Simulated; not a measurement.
{"formula": "SrCaZrTiO6", "space_group": "F-43m", "property": "lattice thermal conductivity", "of": {"temperature_K": 300}, "method": {"name": "harmonic phonons by finite displacements in r²SCAN", "program": "Our DFT code for the forces and phonopy 4.13 for the interpolation, with our own scripts for the force constants and sums", "known_error": "In our tests of r²SCAN, 11 of 136 crystals with a measured structure had an imaginary mode, and in 7 crystals whose lowest mode was at 20i to 73i cm⁻¹, VASP's lay within 9 cm⁻¹ of it."}, "notes": ["The remaining notes are on the crystal's structure and ground state.", "The gap in r²SCAN is typically 20 to 30% too narrow, by our tests."], "caution": "Some of these results are doubtful; see the notes after them.", "values": {"conductivity_W_per_m_K": null}, "structure": {"cell": {"a": 8.005}, "sites": [["Sr", "4a", 0, 0, 0], ["Ca", "4b", 0.5, 0.5, 0.5], ["Zr", "4c", 0.25, 0.25, 0.25], ["Ti", "4d", 0.75, 0.75, 0.75], ["O", "24g", 0.5074, 0.25, 0.25]], "relaxed_in": "r²SCAN", "starting_structure": "a calculated one from the Materials Project"}, "ground_state": {"method": "r²SCAN", "program": "our DFT code", "energy_above_hull_meV_per_atom": 86, "magnetic_order": "none"}, "notes_on_the_results": {"notes": ["No conductivity was calculated, since the Boltzmann equation needs every phonon to be real.", "There are imaginary modes at 6 of the 6 wavevectors that were calculated. The lowest calculated mode is 194i cm⁻¹ at Γ. It has 100% of its kinetic energy on O. O moves furthest. So the crystal would distort at 0 K, unless zero-point motion prevents it. Heat can make such a structure stable, which harmonic phonons can't show."]}, "run_times": {"this_property": ["Our DFT code, r²SCAN single point, 7 runs (10 atoms, 128 k-points): 9 to 25 s each on 4 vCPUs (Intel Xeon), summing to 2.3 min.", "Our DFT code, r²SCAN single point, 31 runs: from 7 s (20 atoms, 64 k-points) to 46 s (40 atoms, 32 k-points) on 16 vCPUs, summing to 11 min.", "Our DFT code, r²SCAN DFPT permittivity and Born charges with their ground state (10 atoms, 5×5×5 k-mesh, further k-points of its own for the field's response): 16 s on 4 vCPUs (Intel Xeon).", "phonopy, phonon spectrum and thermal properties from given force constants (10 atoms): 2 s on 4 vCPUs (Intel Xeon).", "phonopy, phonon density of states from given force constants (10 atoms): 2 s on 4 vCPUs (Intel Xeon).", "Together these used 3.2 vCPU-hours."]}}